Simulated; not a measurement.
{"formula": "LaZn2PN4", "space_group": "I-42m", "property": "relaxed structure and formation energy", "method": {"name": "r²SCAN", "program": "dft", "known_error": "On compounds other than oxides and halides in our tests, it missed measured formation enthalpies by 0.06 eV per atom and volumes by 1.6% on average. Its competing phases and elements may have used any of our builds. Put on one zero, their energies agreed within 0.13 meV per atom in nine of ten, but about one magnetic run in fifty ended in another state."}, "notes": ["A learned potential took the relaxation's first steps, and DFT finished it. No distortion of lower symmetry was looked for, except any that an order of spins or orbitals brings, so the crystal may be unstable against one.", "The hull is built from a list of measured and predicted phases of these elements, in the same method. Most of those were relaxed by a learned potential and then loosely by DFT, which in a few left the potential's cell as it was.", "Our list of phases has no other structure of this formula, so none was compared.", "The gap in r²SCAN is typically 20 to 30% too narrow, by our tests."], "values": {"formation_energy_eV_per_atom": -0.871, "energy_above_hull_meV_per_atom": 0, "cohesive_energy_eV_per_atom": 4.55, "band_gap_eV": 2.28, "gap_is_direct": false, "least_direct_gap_eV": 2.8, "density_g_per_cm3": 6.2, "volume_Å3_per_atom": 11.93, "magnetic_order": "none", "dimensions_of_bonding": 3, "is_polar": false, "nearest_neighbours_Å": {"P–N": 1.66, "Zn–N": 2.07, "La–N": 2.51}, "neighbours": {"La": "8 N (4 at 2.51 and 4 at 2.89 Å) and 8 Zn at 3.14 Å [distorted LaN₈ triangular dodecahedron]", "Zn": "4 N at 2.07 Å and 4 La at 3.14 Å", "P": "4 N at 1.66 Å", "N": "1 P at 1.66 Å, 2 Zn at 2.07 Å and 2 La at 2.51 and 2.89 Å"}, "shortest_distances_of_other_pairs_Å": {"Zn–Zn": 3.49}, "lowest_mixture_of_other_formulas": [{"formula": "Zn2PN3", "space_group": "Cmc2_1", "share_of_atoms": 0.6, "formation_energy_eV_per_atom": -0.546, "structure_is_from": "the Materials Project"}, {"formula": "La3PN5", "space_group": "I4/mcm", "share_of_atoms": 0.225, "formation_energy_eV_per_atom": -1.391, "structure_is_from": "OQMD"}, {"formula": "La2Zn2N3", "space_group": "C2/m", "share_of_atoms": 0.175, "formation_energy_eV_per_atom": -0.95, "structure_is_from": "Alexandria"}], "energy_above_that_mixture_meV_per_atom": -64}, "structure": {"cell": {"a": 5.23, "c": 6.98}, "sites": [["La", "2a", 0, 0, 0], ["Zn", "4d", 0, 0.5, 0.25], ["P", "2b", 0, 0, 0.5], ["N", "8i", 0.1849, 0.1849, 0.3655]], "relaxed_in": "r²SCAN", "before_relaxation": {"source": "a calculated one from the Alexandria database", "space_group": "I-42m", "cell": {"a": 5.26, "c": 7.061}, "sites": [["La", "2a", 0, 0, 0], ["Zn", "4d", 0, 0.5, 0.25], ["P", "2b", 0, 0, 0.5], ["N", "8i", 0.1857, 0.1857, 0.3673]]}}, "notes_on_the_results": {"notes": ["Through its 8 N, La shares edges with 8 Zn and 2 P, and corners with 8 La and 4 P. Through its 4 N, Zn shares edges with 4 La, and corners with 4 Zn (Zn–N–Zn 126°) and 4 P. Through its 4 N, P shares edges with 2 La, and corners with 4 La and 8 Zn.", "The formation energy is relative to double hcp La, hcp Zn, black P (measured enthalpies usually start from red P or else from white P, which lies higher) and N₂ molecules.", "The relaxed crystal is itself among the listed phases, one from Alexandria.", "No moments survive from a start with parallel spins.", "The band gap is indirect, from the zone-boundary point k = (0.5, 0.5, 0) to Γ. The least direct gap lies at Γ. Here k is in the reciprocal axes of the conventional cell."]}, "run_times": {"relaxation_and_ground_state": ["The learned potential PET-MAD, first guess at the structure, which DFT may not use (8 atoms): 9 s on 4 vCPUs (AMD EPYC).", "r²SCAN single point, 2 runs (8 atoms): 5 s (384 k-points) and 9 s (5×5×5 k-mesh, spin-polarised) on 4 vCPUs (AMD EPYC).", "r²SCAN relaxation (8 atoms, 5×5×5 k-mesh, 5 steps): 6 s on 4 vCPUs (AMD EPYC).", "r²SCAN single point with band energies, 2 runs (8 atoms, 5×5×5 k-mesh): 5 s (bands at 7 k-points) and 8 s (bands at 59 k-points) on 4 vCPUs (AMD EPYC).", "Together these used 2.8 vCPU-minutes."]}}